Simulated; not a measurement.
{"formula": "Tl2InCl3", "space_group": "Cmcm", "property": "refractive index and optical absorption", "method": {"name": "r²SCAN+rVV10 by independent particles, moved to HSE06's gap, without excitons, local fields, phonons or spin–orbit coupling", "program": "dft", "known_error": "In our tests on 54 crystals with direct gaps over 1.2 eV, it missed the refractive index measured below the gap by 3% on average, while Abbe numbers were about a quarter too high, and absorption near the edge was often only half the measured."}, "notes": ["The onsets share the error of HSE06's gap. In our tests on ten halides of Tl or Pb, HSE06 without spin–orbit coupling missed the measured gap by 0.3 eV on average, either way.", "In our tests on five halides of Tl or Pb, HSE06's gap with the coupling was 0.4 to 1.0 eV narrower than the measured one.", "Coordinates of k are in the reciprocal axes of the conventional cell.", "The remaining notes are on the crystal's structure and ground state.", "Without spin–orbit coupling, the gap in r²SCAN+rVV10 of a halide of Tl or Pb is typically about 10% too narrow.", "With spin–orbit coupling a gap in r²SCAN+rVV10 is usually too narrow, so it needn't be nearer the real one than the gap without."], "caution": "Some of these results are doubtful; see the notes after them.", "values": {"refractive_index_at_long_wavelengths": 2.22, "electronic_permittivity": 4.91, "refractive_index_at_589_nm": 2.36, "refractive_index_at_589_nm_by_polarisation": {"along a": 2.38, "along b": 2.36, "along c": 2.35}, "birefringence_at_long_wavelengths": 0.02, "birefringence_at_589_nm": 0.032, "abbe_number": 9.4, "onset_of_direct_absorption_at_1_per_μm_eV": 2.97, "onset_above_band_gap_eV": 0.01, "onset_of_direct_absorption_at_10_per_μm_eV": 3.17, "direct_absorption_at_589_nm_per_μm": 0, "efficiency_of_an_ideal_solar_cell_0.5_μm_thick_by_direct_absorption_percent": 4.9}, "structure": {"cell": {"a": 18.396, "b": 6.506, "c": 6.087}, "sites": [["Tl", "8g", 0.1627, 0.2926, 0.25], ["In", "4c", 0, 0.7299, 0.25], ["Cl", "4c", 0, 0.1465, 0.25], ["Cl", "8g", 0.1676, 0.8202, 0.25]], "relaxed_in": "r²SCAN+rVV10", "starting_structure": "a calculated one from the Alexandria database"}, "ground_state": {"method": "r²SCAN+rVV10", "program": "dft", "energy_above_hull_meV_per_atom": 48, "magnetic_order": "none"}, "notes_on_the_results": {"notes": ["Every transition is moved up by 0.43 eV, which makes the least direct gap 2.96 eV, as in HSE06. That is also its band gap.", "The transition across r²SCAN+rVV10's least direct gap, at a point near k = (0.5, 0.5, 0.4), is allowed: its Kane energy 2|p|²/m is 1.07 eV, as a mean over polarisations (2.4 along a, 0.84 along b and 0.00 along c).", "The polarisations' onsets lie close together: their spread, from where one reaches 1 per μm to where all do, is 0.04 eV.", "Up to 10 eV, the mean ε₂, smoothed by 0.1 eV, has a peak of 7.3 at 6.1 eV.", "Sunlight (AM1.5G) offers 2.1 mA/cm² above the band gap of 2.96 eV, of which a film 500 nm thick on a mirror, with no reflection at its front, absorbs 2.0. With only the radiative loss of a perfect absorber with that gap, a film's efficiency would be 4.9%.", "Spin–orbit coupling, which is left out, narrows the least direct gap by 0.20 eV, and may move the onsets by as much.", "The remaining notes are on the crystal's structure and ground state.", "The crystal's relaxation moved far from the starting structure.", "Another structure of this formula, one from Alexandria in space group Cmc2_1, lies 20 meV per atom below the crystal."]}, "run_times": {"this_property": ["HSE06 single point with band energies (12 atoms, 24 k-points, bands at 5 k-points): 24 s on 16 vCPUs (Intel Xeon).", "r²SCAN+rVV10 single point with independent-particle optics (12 atoms, 75 k-points, 124 bands, k·p interpolation between the k-points): 2.1 min on 4 vCPUs (Intel Xeon).", "r²SCAN+rVV10 single point with independent-particle optics (12 atoms, 75 k-points, 1 k-point for the optics, 27 empty bands): 55 s on 4 vCPUs (Intel Xeon).", "Together these used 18 vCPU-minutes."]}}